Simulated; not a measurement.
{"formula": "Ta3Se4", "space_group": "P6_3/m", "property": "electric field gradients and quadrupole couplings", "method": {"name": "r²SCAN", "program": "dft", "known_error": "In our tests on 74 crystals, 83 quadrupole couplings of various elements lay typically 10% from the measured ones, and within 25% four times in five, though small ones can be far off."}, "notes": ["The gradients are for atoms at rest. Vzz is the tensor's principal value of largest size. A coupling is the size of eQVzz/h, for the isotope's tabulated quadrupole moment Q (Stone, IAEA, INDC(NDS)-0833, 2021). A site's number counts its element's sites in the structure's order.", "Spin–orbit coupling is left out, which can move the gradients at and beside Ta. In our tests it moved some heavy elements' by next to nothing, and Bi's in Bi₂Se₃ by over half."], "caution": "Some of these results are doubtful; see the notes after them.", "structure": {"cell": {"a": 10.112, "c": 3.435}, "sites": [["Ta", "6h", 0.4865, 0.1038, 0.25], ["Se", "2c", "1/3", "2/3", 0.25], ["Se", "6h", 0.3415, 0.2779, 0.25]], "relaxed_in": "r²SCAN", "starting_structure": "a calculated one, made by putting other elements into a structure from the Materials Project or the Crystallography Open Database and relaxing it with the learned potential PET-OMat"}, "values": {"sites": {"Ta": {"Vzz_1e21_V_per_m2": -6.56, "asymmetry": 0.68, "Vzz_axis": "at right angles to c", "isotope": "181Ta", "quadrupole_coupling_size_MHz": 503, "highest_NQR_line_MHz": 102}, "Se1": {"Vzz_1e21_V_per_m2": 1.2, "asymmetry": 0.0}, "Se2": {"Vzz_1e21_V_per_m2": 2.66, "asymmetry": 0.79}}}, "ground_state": {"method": "r²SCAN", "program": "dft", "energy_above_hull_meV_per_atom": 0, "magnetic_order": "none"}, "notes_on_the_results": {"notes": ["By Löwdin's projections, Ta's d orbitals hold 4.09 electrons, and dxy + dx²−y² − (dxz + dyz)/2 − dz² is −0.15, with z along the axis of Vzz. These counts move charge from anions to cations, so they compare only between sites with like neighbours, and to about 0.03 electron. A positive imbalance makes Vzz more positive, but uneven p orbitals, which aren't counted, often outweigh it.", "At Se1 and Se2, a coarser mesh of k-points may change the gradient by up to a quarter, or by 0.04 × 10²¹ V/m² where it is small."]}, "run_times": {"this_property": ["r²SCAN single point with electric field gradients, 2 runs (14 atoms): 9 s (350 k-points) and 16 s (931 k-points) on 16 vCPUs (AMD EPYC).", "r²SCAN single point (14 atoms, 350 k-points): 12 s on 16 vCPUs (AMD EPYC).", "Together these used 9.9 vCPU-minutes."]}}